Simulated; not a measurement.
{"series": "Guests put into the same voids of amorphous Co₈₉Zr₁₁", "what_changes": "the guest", "about": "These values are gathered from the members' own records, and the series may have further members that aren't given here. A pair of members is compared in the methods that have both. The methods disagree on it if two put it in opposite orders, each by more than any stated margin, and it's otherwise too close to tell if one is within that margin. Signs are counted likewise. A percentage is null where the mean size is within the margin. Agreement between methods doesn't show that they're right.", "quantities": [{"quantity": "the mean solution energy of an extra atom that was put into a void, against its element, in eV", "methods_and_checks": ["Plane-wave PAW DFT, on paths that a learned potential proposed, in cells of 100 to 120 atoms that learned potentials quenched. The other methods are single points on them, and PBEsol's and RPBE's are scaled to their own volumes. This missed its check. In 16 scored cases in glasses of metals alone, the main method's mean barrier was on average 48% from the measured activation energy of diffusion (Hahn et al., 1987; Dörner and Mehrer, 1991; Sharma et al., 1994; Faupel et al., 2003; Rigoni et al., 2024), and too low in all, where our mark was 20%. So these single hops' barriers and rates shouldn't be taken for those of long-range diffusion. Changes between guests in one glass were off by a mean of 0.18 eV, or 65% of their measured size, and 8 of the 8 over 0.3 eV had the right sign. Ag's mean barrier in CuZr was 32% over a doubtful measurement that we had set aside beforehand. No solution energy was checked. Sites differ, so in nitrides and carbides a case's mean solution energy has a standard error of about 0.24 eV (34% of its typical size), and its mean barrier one of 0.23 eV (18%). In other hosts those are 0.16 eV (26%) and 0.18 eV (16%)."], "members": [{"member": "Co"}, {"member": "Au"}]}, {"quantity": "the mean barrier of the lowest single hop that was found from where it came to rest, in eV", "methods_and_checks": ["Plane-wave PAW DFT, on paths that a learned potential proposed, in cells of 100 to 120 atoms that learned potentials quenched. The other methods are single points on them, and PBEsol's and RPBE's are scaled to their own volumes. This missed its check. In 16 scored cases in glasses of metals alone, the main method's mean barrier was on average 48% from the measured activation energy of diffusion (Hahn et al., 1987; Dörner and Mehrer, 1991; Sharma et al., 1994; Faupel et al., 2003; Rigoni et al., 2024), and too low in all, where our mark was 20%. So these single hops' barriers and rates shouldn't be taken for those of long-range diffusion. Changes between guests in one glass were off by a mean of 0.18 eV, or 65% of their measured size, and 8 of the 8 over 0.3 eV had the right sign. Ag's mean barrier in CuZr was 32% over a doubtful measurement that we had set aside beforehand. No solution energy was checked. Sites differ, so in nitrides and carbides a case's mean solution energy has a standard error of about 0.24 eV (34% of its typical size), and its mean barrier one of 0.23 eV (18%). In other hosts those are 0.16 eV (26%) and 0.18 eV (16%)."], "members": [{"member": "Co"}, {"member": "Au"}]}, {"quantity": "the mean energy at that hop's top, against the guest's element, in eV", "methods_and_checks": ["Plane-wave PAW DFT, on paths that a learned potential proposed, in cells of 100 to 120 atoms that learned potentials quenched. The other methods are single points on them, and PBEsol's and RPBE's are scaled to their own volumes. This missed its check. In 16 scored cases in glasses of metals alone, the main method's mean barrier was on average 48% from the measured activation energy of diffusion (Hahn et al., 1987; Dörner and Mehrer, 1991; Sharma et al., 1994; Faupel et al., 2003; Rigoni et al., 2024), and too low in all, where our mark was 20%. So these single hops' barriers and rates shouldn't be taken for those of long-range diffusion. Changes between guests in one glass were off by a mean of 0.18 eV, or 65% of their measured size, and 8 of the 8 over 0.3 eV had the right sign. Ag's mean barrier in CuZr was 32% over a doubtful measurement that we had set aside beforehand. No solution energy was checked. Sites differ, so in nitrides and carbides a case's mean solution energy has a standard error of about 0.24 eV (34% of its typical size), and its mean barrier one of 0.23 eV (18%). In other hosts those are 0.16 eV (26%) and 0.18 eV (16%)."], "members": [{"member": "Co"}, {"member": "Au"}]}]}